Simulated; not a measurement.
{"formula": "Rb2AlF5", "space_group": "P4/mmm", "property": "effective masses", "method": {"name": "r²SCAN without spin–orbit coupling or phonons, as the bare bands' conductivity masses, averaged over each edge's carriers at 300 K", "program": "The DFT code and BoltzTraP2 26.3.1", "known_error": "We have no test on bands as narrow as its holes', whose masses depend strongly on the functional, and whose real carriers often hop as small polarons, while in our tests the electrons' masses of 12 semiconductors were 8% off HSE06's."}, "notes": ["A carrier's mass is the harmonic mean over directions.", "The distance to the next band is the least at one k-point, among the states within 0.1 eV of the edge.", "A density-of-states mass gives the effective density of states at 300 K, and can lie under the conductivity mass where a band isn't parabolic.", "The remaining notes are on the crystal's structure and ground state.", "The gap of a halide in r²SCAN is typically 25 to 35% too narrow, by our tests."], "values": {"electron_mass_mₑ": 0.64, "electron_masses_by_direction_mₑ": {"in the ab plane": 0.61, "along c": 0.72}, "electron_density_of_states_mass_mₑ": 0.64, "effective_density_of_conduction_states_at_300_K_per_cm3": 1.3e+19, "conduction_bottom_at": "Γ", "distance_to_the_next_conduction_band_eV": 2.59, "hole_mass_mₑ": 26, "hole_masses_by_direction_mₑ": {"in the ab plane": 24, "along c": 29}, "hole_density_of_states_mass_mₑ": 21, "effective_density_of_valence_states_at_300_K_per_cm3": 2.4e+21, "valence_top_at": "Z", "distance_to_the_next_valence_band_eV": 0.21}, "structure": {"cell": {"a": 6.199, "c": 3.752}, "sites": [["Rb", "2e", 0, 0.5, 0.5], ["Al", "1a", 0, 0, 0], ["F", "1b", 0, 0, 0.5], ["F", "4j", 0.2041, 0.2041, 0]], "relaxed_in": "r²SCAN", "starting_structure": "a calculated one, made by putting other elements into a structure from the Materials Project or the Crystallography Open Database and relaxing it with the learned potential PET-OMat"}, "ground_state": {"method": "r²SCAN", "program": "dft", "energy_above_hull_meV_per_atom": 0, "magnetic_order": "none"}, "run_times": {"this_property": ["r²SCAN single point with band energies, 3 runs (8 atoms, 72 k-points): from 6 s (bands at 48 k-points) to 15 s (bands at 121 k-points) on 4 vCPUs (Intel Xeon), summing to 28 s.", "r²SCAN single point with band energies, 2 runs (8 atoms, 72 k-points, bands at 320 k-points): 6 to 8 s each on 16 vCPUs (Intel Xeon).", "BoltzTraP2, band interpolation and Boltzmann transport (8 atoms, 6 bands, 180 irreducible k-points): 5 s on 4 vCPUs (Intel Xeon).", "Together these used 5.9 vCPU-minutes."]}}